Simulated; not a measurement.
{"film": "amorphous In–Ga–Zn oxide (In:Ga:Zn = 2:1:1)", "defect": "one added H", "method": "Plane-wave PAW DFT in VASP 6.6.1, with the potentials In_d, Ga_d_GW, Zn, O and H, at 450 eV, in a periodic amorphous cell of about 72 metal atoms, made self-consistent at the one k-point (¼, ¼, ¼). Each run begins with a rough one in PBEsol, which in a charged cell gives a BRMIX warning, as it starts from neutral atoms. Every run is a single point at a structure that r²SCAN relaxed in our DFT code, in a cell that a learned potential had quenched. A defect's structure is a minimum from a search about one site. It needn't be the lowest there, nor its charge the stable one. The cell has one defect for about 100 O, and a uniform background cancels any charge. Its O are matched to the perfect film's by the least movement, which also names any vacant site, and a distance from the defect is from the nearest of that site and its H. r²SCAN and LAK are meta-GGAs, and HSE06 is a screened hybrid. A shift is a core electron's binding energy, as XPS sees it, less its element's mean in the perfect cell. An initial-state shift has no hole, and is that of the depth of r²SCAN's 1s level, for the metals too. A shift with the hole comes from the cost in total energy of taking an electron from one atom's O 1s, In 3d, Ga 2p or Zn 2p shell and out of the cell, while the valence electrons relax, without spin, and the atoms and the other core electrons are held. That cost less the 1s level's depth is set against its mean over eight O, or two atoms of that metal, drawn at random from the perfect cell, and the difference is added to the initial-state shift. A defect's cell is aligned with the perfect one on the levels of the half of the atoms that lie furthest from the defect. The atoms described are any hydroxyl's O, the nearest metal to any H on metal and, where electrons are trapped, the nearby metal or pair of metals whose spheres gain most s electrons in r²SCAN. Beside an H, those must also match the metals that hold the electrons in our DFT code. If that leaves no O or no metal, the most changed one is added, which is that within 4 Å whose 1s level the defect moves most, up or down. In, Ga and Zn count as bonded to O within 2.65, 2.35 and 2.5 Å, and to H within 2.45, 2.2 and 2.25, and H to O within 1.3.", "film's_making": "The film is modelled by 8 cubic, periodic and stoichiometric cells of 171 atoms, with no surface and no hydrogen of their own. A learned potential cooled each from a melt, at 10 K/ps from 1,900 to 700 K, at no pressure. r²SCAN relaxed the cells to zero pressure, though a cube keeps a shear stress of about 1 GPa, and aged them: it put a vacancy (neutral, and +2) or a proton at each O, or a hydride beside each metal atom, relaxed, undid that and relaxed again, and kept any form that was over 0.04 eV lower with no O–O or metal–metal bond. A wider search can still find lower ones. A sputtered or ALD film isn't made so, and its structure may differ.", "known_errors": "An initial-state shift can have the wrong sign beside a defect: in our first 450 or so defects, r²SCAN's hole added 0.4 to 1.0 eV at a hydroxyl, and took 0.3 to 1.0 eV from a metal with trapped electrons, 0.2 ± 0.1 from a hydride's metal and 0.1 ± 0.2 from an O beside a vacancy. Beside a charged defect that was alone, with no free carriers, the shifts would be roughly 0.2 eV higher for each positive charge and lower for each negative one, which can be 100% of them, and that isn't added. The few drawn atoms leave the zero of the shifts with a hole unsure by about 0.04 eV, or 8% of a shift of 0.5 eV. In five defects' cells, a cutoff of 600 eV or four k-points moved r²SCAN's shifts by at most 0.01 eV, or 2% of their mean size. Between gases, such shifts were within about 5% of those of PySCF with all electrons, though each metal had only two or three gases. No larger cell was tried, and no second code has repeated a film.", "lab_check": "Against hydroxyls' measured O 1s shifts in eight crystalline hydroxides and oxyhydroxides, r²SCAN's were 14% (0.16 eV) off on average, mostly too small, which passes our bar of 25%. LAK's and HSE06's were 12% off. In amorphous InGaZnO₄, ZnGa₂O₄ and ZnAl₂O₄, seven separations of O 1s from a metal's line, less the same in that metal's own oxide, were 92% (0.23 eV) off in r²SCAN, which misses that bar, though the sources themselves scatter by 0.1 to 0.3 eV. The shifts of metal–metal bonds in GaSe and InSe had the right sign and were 33% too small, but are too few for a test. No shift at a vacancy or a hydride was checked.", "series": "XPS shifts: added H atoms in amorphous In–Ga–Zn oxide (In:Ga:Zn = 2:1:1)", "cell": {"name": "cell 6, site 108", "atoms_with_no_defect": "In36 Ga18 Zn18 O99", "side_Å": 13.0, "film's_density_g/cm³": 6.1}, "charge": "−1", "hydrogen_is": "a hydroxyl", "atoms_within_4_Å_of_the_defect_or_described_below,_by_their_numbers_in_this_cell,_xyz_in_Å": "H 171: 0.00 0.00 0.00; O 111: 0.97 0.05 0.15; O 81: -1.67 -0.16 0.18; Zn 69: 1.98 -0.46 -1.49; O 129: 0.48 0.42 -2.45; Zn 66: 1.74 -0.31 1.86; In 15: -1.24 0.42 2.25; In 32: -1.68 -2.22 0.08; Ga 43: -1.35 0.00 -2.44; O 98: 0.69 1.01 2.85; O 108: -2.16 2.07 1.25; O 153: -1.87 -1.74 -2.06; O 135: 1.20 3.07 -0.03; O 166: 1.81 -2.34 -1.51; Ga 41: -3.11 1.18 -0.15; O 142: -1.29 -1.79 2.51; In 3: 1.37 2.28 -2.04; O 103: -2.44 1.37 -1.94; Zn 54: -0.70 3.36 0.53; O 79: -0.08 -3.46 0.42; O 86: 1.92 -2.26 1.91; Zn 56: 1.51 2.69 2.02; Ga 44: 2.40 -2.90 0.17; O 115: 3.48 0.49 1.55; In 35: 3.85 1.17 -0.53", "about_this_form": ["Its H is bonded as at charge +1, and metals nearby trap the two further electrons. Except in Ga-rich films with no In, such forms nearly always lie over their site's form at +1 in HSE06, even with the Fermi level at the conduction edge.", "The film doesn't go back once this defect is undone, so its changes include a lasting rearrangement."], "atoms": [{"line": "O 1s of atom 111", "is": "a hydroxyl's O", "neighbours_(and_how_many_O_each_metal_has)": "Zn at 1.91 Å (4 O), Zn at 2.00 Å (3 O); H at 0.979 Å", "from_the_defect_Å": 0.98, "in_the_perfect_film": "Zn at 1.86 Å (4 O), In at 2.02 Å (5 O), In at 2.12 Å (6 O)", "moved_from_there_Å": 3.1, "initial-state_shift_in_r²SCAN_eV": -0.5, "of_which_the_change_from_the_perfect_film_eV": -0.35, "shift_with_the_hole_eV": {"r²SCAN": 0.13, "LAK": 0.22, "HSE06": 0.07}}, {"line": "In 3d of atom 35", "is": "a metal with a share of the trapped electrons", "neighbours": "O at 2.11, 2.12 and 2.21 Å; nearest metal Zn at 2.66 Å", "from_the_defect_Å": 4.05, "in_the_perfect_film": "O at 2.02, 2.11, 2.11, 2.13 and 2.23 Å; nearest metal Ga at 3.00 Å", "moved_from_there_Å": 0.65, "s_electrons_gained_in_r²SCAN": 0.15, "initial-state_shift_in_r²SCAN_eV": 0.35, "of_which_the_change_from_the_perfect_film_eV": 0.38, "shift_with_the_hole_eV": {"r²SCAN": -0.17, "LAK": -0.16, "HSE06": -0.19}}], "other_atoms_within_4_Å": {"columns": "the atom (and its neighbours), its distance from the defect in Å, its initial-state shift in r²SCAN, and the change in that from the perfect film, in eV", "rows": ["O 81 (In2Ga) 1.69 -0.30 0.12", "Zn 69 (3 O, was 4 O) 2.53 0.23 0.35", "O 129 (InGa2Zn) 2.53 0.26 0.40", "Zn 66 (4 O) 2.56 -0.33 -0.59", "In 15 (5 O) 2.61 -0.03 0.23", "In 32 (5 O) 2.79 0.10 0.18", "Ga 43 (4 O) 2.79 0.33 0.56", "O 98 (InZn3) 3.10 0.13 0.04", "O 108 (InGaZn2) 3.24 0.04 -0.09", "O 153 (In2GaZn) 3.28 0.41 0.36", "O 135 (InZn3) 3.29 0.32 0.15", "O 166 (GaZn2) 3.32 -0.49 -0.16", "Ga 41 (5 O) 3.33 0.37 0.04", "O 142 (In4) 3.34 -0.17 0.06", "In 3 (4 O, was 6 O) 3.35 0.43 0.66", "O 103 (InGa2) 3.40 0.32 0.15", "Zn 54 (4 O) 3.47 0.05 -0.05", "O 79 (In3) 3.48 0.03 0.18", "O 86 (InGaZn2) 3.53 0.14 -0.08", "Zn 56 (4 O) 3.68 0.08 0.10", "Ga 44 (4 O) 3.77 -0.17 0.08", "O 115 (In3Zn) 3.84 -0.01 -0.29"]}, "initial-state_shifts_in_r²SCAN_of_the_cell's_98_O_other_than_a_hydroxyl's": {"mean_change_from_the_perfect_film_of_the_12_within_4_Å_eV": 0.07, "greatest_eV": {"here": 0.74, "at_the_same_sites_in_the_perfect_film": 0.85}, "number_over_+0.8_eV": {"here": 0, "at_the_same_sites_in_the_perfect_film": 1}}, "rough_addition_to_the_shifts_beside_the_defect_if_it_were_alone,_with_no_background_or_free_carriers,_as_a_point_charge_in_the_film's_calculated_static_permittivity_eV": -0.19, "mean_seconds_for_one_hole_on_16_vCPUs,_with_the_last_two_starting_from_r²SCAN's_orbitals": {"the start in PBEsol": 260, "r²SCAN": 430, "LAK": 638, "HSE06": 2968}, "run_times": ["r²SCAN ground state, with core levels and field gradients, in VASP, 2 runs (171 to 172 atoms): 640 to 719 s each on 16 vCPUs (AMD EPYC).", "single points with a core hole in r²SCAN, then LAK, then HSE06, in VASP, 2 runs (172 atoms): 4,218 to 4,379 s each on 16 vCPUs (AMD EPYC).", "LAK ground state, with core levels and field gradients, in VASP (172 atoms): 707 s on 16 vCPUs (AMD EPYC).", "HSE06 ground state, with core levels and field gradients, in VASP (172 atoms): 2,521 s on 16 vCPUs (AMD EPYC)."]}